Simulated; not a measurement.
{"formula": "SrZn2Sb2", "space_group": "P-3m1", "property": "point defect", "of": {"defect": "Zn on Sb's site"}, "method": {"name": "HSE06 supercell at one k-point, with the atoms held where r²SCAN+rVV10 left them after a search in PBEsol, and corrected for its size", "program": "VASP 6.6.1, with our DFT code for the band gap and the permittivities, and pydefect 0.10.1 for the correction", "known_error": "This sort of defect wasn't checked systematically, but donors' levels deeper than 0.1 eV were 0.3 eV from measured ones on average, and anion vacancies' 0.5 eV; those tests had no host whose gap r²SCAN closes."}, "notes": ["Only the nearest neighbours are listed, so longer bonds may be left out."], "caution": "Some of these results are doubtful; see the notes after them.", "values": {"host_band_gap_eV": 0.38, "stable_charges": [1, 0, -1], "transition_levels": [{"charges": "+1/0", "above_valence_band_eV": 0.17, "below_conduction_band_eV": 0.21}, {"charges": "0/-1", "above_valence_band_eV": 0.27, "below_conduction_band_eV": 0.1}]}, "structure": {"cell": {"a": 4.486, "c": 7.684}, "sites": [["Sr", "1a", 0, 0, 0], ["Zn", "2d", "1/3", "2/3", 0.3669], ["Sb", "2d", "1/3", "2/3", 0.729]], "relaxed_in": "r²SCAN+rVV10", "starting_structure": "a measured one from the Crystallography Open Database"}, "ground_state": {"method": "r²SCAN+rVV10", "program": "our DFT code", "energy_above_hull_meV_per_atom": 0, "magnetic_order": "none"}, "notes_on_the_results": {"notes": ["Charges from +1 to −3 were calculated, in a supercell of 50 atoms whose images lie 10.9 Å apart. There, at one mean-value k-point, away from Γ, VASP relaxed 17 defect structures with PBEsol, and then, with r²SCAN+rVV10, the best at each charge that the defect held. A relaxation stops, often at its first step in the second functional, once it is predicted to gain under 4 meV more in the first or 8 meV in the second, and that gain is counted. One that runs out of steps may have up to 50 meV left. The size correction (after Kumagai and Oba) uses a static permittivity of 18 to 21 by axis, from our DFT code's perturbation theory with r²SCAN. That functional gives this crystal next to no gap, so the permittivity is a rough one, from a coarse k-mesh that avoids the points of high symmetry.", "VASP then ran HSE06 on four of the defect's structures and on the perfect cell, with the atoms held. Those are the states that were stable in r²SCAN or might become so, and the hybrid hasn't tested any other charge. The valence-band top is the perfect cell's highest level, moved by r²SCAN's step from its k-point to the true top, and the gap of 0.4 eV is HSE06's by our DFT code. Spin–orbit coupling is left out, and may narrow that gap by up to a few tenths of an eV.", "As the Fermi level rises through the gap, the defect's charge goes from +1 to 0, then −1. (+1/0) lies 0.17 eV above the valence-band top and 0.21 eV below the conduction-band bottom. (0/−1) lies 0.27 eV above the valence-band top and 0.10 eV below the conduction-band bottom.", "Counting from the valence-band top, the study from r²SCAN+rVV10's energies, in the same gap, has (+1/0) at 0.11 eV; (0/−1) at 0.20 eV.", "At a charge of −1, it has 4 Zn at 2.44 to 2.52 Å and 3 Sr at 3.27 to 3.35 Å, where Sb had 4 Zn at 2.69 to 2.78 Å and 3 Sr at 3.32 Å, and lies 0.3 Å off the site. At a charge of 0, with one unpaired electron and 44% of the atoms' spin on two Zn and two Sb, it has 4 Zn at 2.45 to 2.54 Å and 2 Sr at 3.33 Å, where Sb had 4 Zn at 2.69 to 2.78 Å and 3 Sr at 3.32 Å (of which 1 Sr is now 3.53 Å away), and lies 0.3 Å off the site. At a charge of +1, it has 4 Zn at 2.51 to 2.55 Å and 2 Sr at 3.42 to 3.49 Å, where Sb had 4 Zn at 2.69 to 2.78 Å and 3 Sr at 3.32 Å (of which 1 Sr is now 3.74 Å away), and lies 0.3 Å off the site.", "In r²SCAN another spin lay about as low at a charge of −1. The hybrid wasn't run with that spin, so such a charge may be more stable than it seems here.", "The charge 0 is stable by only 0.05 eV, which is within this method's error, so it may not be stable at all. The level (0/−1) lies so near the conduction-band bottom that the charge −1 may not be stable.", "In r²SCAN+rVV10 the crystal's bands meet or nearly do, so its step to the valence-band top is rough.", "The remaining notes are on the crystal's structure and ground state.", "Learned potentials relaxed some other structures of this formula and put them higher, and DFT didn't calculate them, so one may still be lower.", "The ground state's bands, in r²SCAN+rVV10, touch or overlap only slightly, and that functional can close a real gap."]}, "run_times": {"this_property": ["Our DFT code, r²SCAN single point, 2 runs (5 atoms): 6 s (75 k-points) and 9 s (847 k-points) on 4 vCPUs (AMD EPYC).", "Our DFT code, r²SCAN single point with band energies, 2 runs (5 atoms, 375 k-points): 7 s (bands at 9 k-points) and 15 s (bands at 203 k-points) on 4 vCPUs (AMD EPYC).", "Our DFT code, r²SCAN single point with band energies (5 atoms, 375 k-points, bands at 679 k-points): 8 s on 16 vCPUs (AMD EPYC).", "Our DFT code, HSE06 single point with band energies, 4 runs (5 atoms, 144 k-points): from 32 s (bands at 1 k-point) to 52 s (bands at 4 k-points) on 16 vCPUs (AMD EPYC), summing to 3.0 min.", "Our DFT code, r²SCAN single point with band energies (5 atoms, 196 k-points, bands at 4 k-points): 6 s on 4 vCPUs (AMD EPYC).", "Our DFT code, r²SCAN DFPT permittivity and Born charges with their ground state (5 atoms, 75 k-points): 2.4 min on 4 vCPUs (AMD EPYC).", "Our DFT code, r²SCAN DFPT Γ-point phonons with their ground state (5 atoms, 75 k-points): 4.7 min on 4 vCPUs (AMD EPYC).", "pydefect, finite-size charge corrections, 22 runs: 2 to 3 s each on 4 vCPUs (AMD EPYC), summing to 50 s.", "Its runs, timed or not, include those on the perfect crystal, and the semilocal search for the defect's structures."]}}